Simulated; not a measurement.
{"formula": "HfIrGa", "space_group": "P-62m", "property": "a calculation that gave no result", "of": {"calculation": "magnetocrystalline anisotropy", "settings": {"functional": "r2SCAN", "self-consistent": false}}, "method": {"name": "magnetocrystalline anisotropy, for the crystal as relaxed in r²SCAN", "program": "dft"}, "caution": "The crystal's structure or ground state is in some doubt; see the notes after the results.", "structure": {"cell": {"a": 7.363, "c": 3.191}, "sites": [["Hf", "3f", 0.3854, 0, 0], ["Ir", "1a", 0, 0, 0], ["Ir", "2d", "1/3", "2/3", 0.5], ["Ga", "3g", 0.7209, 0, 0.5]], "relaxed_in": "r²SCAN", "starting_structure": "a calculated one, made by putting other elements into a structure from the Materials Project or the Crystallography Open Database and relaxing it with the learned potential PET-OMat"}, "ground_state": {"method": "r²SCAN", "program": "dft", "energy_above_hull_meV_per_atom": 0, "magnetic_order": "ferromagnetic", "kind_of_order_is_decided_in_this_method": false}, "notes_on_the_results": {"notes": ["The anisotropy is not settled, since the spins' response to spin–orbit coupling could not be solved.", "The remaining notes are on the crystal's structure and ground state.", "The magnetic order is undecided, since the lowest states are too close to rank with confidence. DFT often gives a metal weak moments that the real one lacks, so this one's may not be real.", "Spin–orbit coupling takes the ground state's density of states at the Fermi level from 0.31 to 0.24 per eV per atom.", "Spin–orbit coupling takes the ground state's largest spin moment from 0.20 to 0.12 μB."]}, "run_times": {"this_calculation": ["r²SCAN single point with force-theorem magnetic anisotropy, stopped by an error (9 atoms, 300 k-points, spin-polarised): 40 s on 16 vCPUs (AMD EPYC)."]}}